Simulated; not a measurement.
{"formula": "K2SrPuBr6", "space_group": "P2_1/c", "property": "magnetic ordering temperature, exchange couplings and magnons", "method": {"name": "r²SCAN+U (U = 1 eV on Pu) fit to collinear orders' energies, with a classical Monte Carlo", "program": "The DFT code and UppASD 6.0.2", "known_error": "Our tests had too few crystals with such spins to give its error."}, "notes": ["These values belong to the calculated collinear order, which may well not be the real one, and another order would have others.", "The couplings are from the energies of collinear orders, with the relaxed crystal held. 13 runs were made, in cells of up to 40 atoms. The k-meshes have 12 to 24 points.", "The Curie–Weiss temperature is much rougher than an ordering temperature, and can have the wrong sign where couplings compete.", "With the same couplings, quantum spins S would have mean-field and Curie–Weiss temperatures (S + 1)/S times as large as these classical ones.", "With a U the couplings and magnons may still be too strong. Classical spins order too low, which can hide that in the temperature.", "The remaining notes are on the crystal's structure and ground state.", "In our tests, r²SCAN+U put plutonium's dihalides, Pu₂Cl₅ and Pu₂Br₅ 40 to 110 meV per atom below mixtures of the metal and the trihalide. That is doubtful, since a study of the phase diagram of Pu and PuCl₃ found no lower chloride (Los Alamos report LADC-5728).", "The ground state's two gaps alone don't show whether spin–orbit coupling has inverted the bands.", "With spin–orbit coupling a gap in r²SCAN+U is usually too narrow, unless the bands are inverted, so it needn't be nearer the real one than the gap without.", "r²SCAN+U can choose the wrong magnetic order, or give one to a crystal that really has none."], "caution": "Some of these results are doubtful; see the notes after them.", "values": {"curie_temperature_K": null}, "structure": {"cell": {"a": 7.771, "b": 8.347, "c": 13.719, "beta": 124.52}, "sites": [["K", "4e", 0.2828, 0.0847, 0.75], ["Sr", "2a", 0, 0, 0], ["Pu", "2d", 0.5, 0, 0.5], ["Br", "4e", 0.117, 0.0506, 0.2505], ["Br", "4e", 0.2539, 0.6928, 0.0682], ["Br", "4e", 0.382, 0.1938, 0.0674]], "relaxed_in": "r²SCAN+U (U = 1 eV on Pu)", "starting_structure": "a calculated one from the Alexandria database"}, "ground_state": {"method": "r²SCAN+U", "program": "dft", "energy_above_hull_meV_per_atom": 7, "magnetic_order": "ferromagnetic", "kind_of_order_is_decided_in_this_method": false}, "notes_on_the_results": {"notes": ["The fit is too poor for any of the figures below to be given as a value. Such a misfit comes from couplings of more than two spins, from orbitals that are filled differently in different orders, or from longer couplings than could be fitted.", "They are fitted to E = −Σ J e·e over pairs of unit vectors, so a positive J favours parallel spins. There are 4 couplings, out to 8.3 Å, which take in those of longer bonds. Of the couplings, 1 is too small to tell from none, and taken as none. The fit misses the energies by 0.04 meV per spin, where those energies span 0.35 meV per spin. The spins are Pu 6.0 μB, by the orders' net moments. Spin–orbit coupling is left out, and the functional describes the f moments of Pu badly, so what follows may be far from the truth.", "The chief couplings in meV, each with the first atom's number of such neighbours: Pu–Pu +0.05 (2 at 7.77 Å), +0.05 (4 at 8.03 Å), +0.02 (4 at 8.03 Å).", "All of one atom's couplings add up to: Pu +0.37 meV.", "In the model this order is stable against every small turn, so no spiral, canting or other order lies lower.", "In a classical Monte Carlo (UppASD) it orders at 1.1 K, against 1.4 K in mean field. The Curie–Weiss temperature is +1.4 K for these classical spins.", "Magnons, by UppASD's linear spin-wave theory without anisotropy: their band is 0.20 meV wide, and the stiffness D of ħω = Dq² is 1.2 meV Å², the geometric mean of three principal values that run from 0.81 to 2.0. That is an exchange stiffness A of 0.01 pJ/m.", "The remaining notes are on the crystal's structure and ground state.", "The ground state's moments on plutonium are the spins alone, without the orbital moments that spin–orbit coupling brings. The real moments on plutonium, and their order, may be quite different, or they may vanish.", "The magnetic order is undecided, since the lowest states are too close to rank with confidence. The spins lie 7.8 Å or more apart and hardly couple, so they would be paramagnetic at all but the lowest temperatures.", "The gap depends on the order: in r²SCAN+U and on the same k-points, another state, with opposed spins and no net moment, has a gap that is 0.08 eV wider."]}, "run_times": {"this_property": ["r²SCAN+U single point, 13 runs (spin-polarised): from 54 s (20 atoms, 24 k-points) to 5.0 min (40 atoms, 12 k-points) on 16 vCPUs, summing to 26 min.", "UppASD, classical Heisenberg Monte Carlo temperature scan with the model's ground state and spin waves (2 spins and 10 couplings per cell, supercells of some thousands of spins): 17 s on 16 vCPUs (Intel Xeon).", "Together these used 7.1 vCPU-hours."]}}